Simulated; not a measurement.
{"formula": "HfZn2Ga2", "space_group": "Cmcm", "property": "Bader charges", "method": {"name": "r²SCAN, with Bader's analysis of the density", "program": "our DFT code", "known_error": "In our tests on over 100 crystals, our DFT code's and VASP's mean charges of an element differed by 0.01 e in the median, and by about 0.3 e at most, in perchlorates, where our DFT code's match a calculation with all the electrons."}, "notes": ["Sites are numbered by element in the order of the structure's list, and are given only where an element's atoms differ by 0.05 e or more.", "A Bader charge is not an oxidation state: in a salt it's usually smaller, and in an alloy it also counts how the atoms share the space.", "Our own script averages the atoms' charges, and gives any maximum of the density on a bond between two like atoms of a non-metal or metalloid to those atoms.", "Electrons between the atoms, as in an electride, count as an atom's unless the density has a maximum there.", "The values leave out spin–orbit coupling."], "values": {"mean_charges_e": {"Hf": 1.33, "Zn": -0.17, "Ga": -0.5}, "charges_of_unlike_sites_e": {"Zn1": -0.2, "Zn2": -0.14, "Ga1": -0.6, "Ga2": -0.39}, "mean_basin_volumes_Å3": {"Hf": 14.9, "Zn": 14.6, "Ga": 18.0}}, "structure": {"cell": {"a": 3.895, "b": 21.212, "c": 3.88}, "sites": [["Hf", "4c", 0, 0.1447, 0.25], ["Zn", "4c", 0, 0.5446, 0.25], ["Zn", "4c", 0, 0.9595, 0.25], ["Ga", "4c", 0, 0.3646, 0.25], ["Ga", "4c", 0, 0.7497, 0.25]], "relaxed_in": "r²SCAN", "starting_structure": "a calculated one from the Alexandria database"}, "ground_state": {"method": "r²SCAN", "program": "our DFT code", "energy_above_hull_meV_per_atom": 38, "magnetic_order": "none"}, "run_times": {"this_property": ["Our DFT code, r²SCAN single point with Bader charges (10 atoms, 640 k-points): 49 s on 4 vCPUs (AMD EPYC)."]}}